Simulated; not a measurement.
{"formula": "Ti3O3N2", "space_group": "Cm", "property": "dielectric response", "method": {"name": "r²SCAN perturbation theory, at 0 K", "program": "dft"}, "notes": ["The indices and the reflectance, at normal incidence, hold well below the gap and above the vibrations, and the polarisability is by Clausius and Mossotti's relation. A single permittivity is a mean over directions, and the single index and the reflectance follow from the mean electronic permittivity. The principal indices are listed lowest first, and the birefringence is their spread.", "Tensors have x along a and y in the plane of a and b, and a Born tensor is that of the atom at its site's listed position, with a row for each direction of the field. An element's sites are numbered in the structure's order.", "The listed frequencies are harmonic, at Γ and transverse, with each degenerate set given once. Stability away from Γ wasn't calculated.", "The static permittivity is for a cell that keeps its shape, so it leaves out any part from a piezoelectric strain.", "The remaining notes are on the crystal's structure and ground state.", "The gap in r²SCAN is typically 20 to 30% too narrow, by our tests."], "caution": "Some of these results are doubtful; see the notes after them.", "values": {"static_permittivity": 39.3, "electronic_permittivity": 7.88, "ionic_permittivity": 31.5, "refractive_index": 2.81, "principal_refractive_indices": [2.576, 2.787, 3.038], "birefringence": 0.462, "reflectance_below_the_gap": 0.225, "electronic_polarisability_Å3_per_formula_unit": 15.1, "static_permittivity_tensor": [[22.1, 0, 0.7], [0, 40.6, 0], [0.7, 0, 55.3]], "electronic_permittivity_tensor": [[6.64, 0, 0.09], [0, 9.23, 0], [0.09, 0, 7.76]], "born_charges_e": [{"site": "Ti1", "mean": 5.76, "tensor": [[5.55, 0, 0.54], [0, 5.58, 0], [0.24, 0, 6.14]]}, {"site": "Ti2", "mean": 5.68, "tensor": [[5.27, 0, -0.31], [0, 6.84, 0], [-0.05, 0, 4.93]]}, {"site": "Ti3", "mean": 5.99, "tensor": [[4.64, 0, -0.01], [0, 5.06, 0], [-0.1, 0, 8.26]]}, {"site": "Ti4", "mean": 5.38, "tensor": [[4.09, 0, -0.21], [0, 6.25, 0], [-0.53, 0, 5.8]]}, {"site": "Ti5", "mean": 5.57, "tensor": [[5.63, 0, 0.05], [0, 6.75, 0], [0.63, 0, 4.33]]}, {"site": "Ti6", "mean": 5.55, "tensor": [[5.73, 0, 0.45], [0, 6.35, 0], [0.35, 0, 4.57]]}, {"site": "O1", "mean": -3.11, "tensor": [[-1.93, 0, -0.06], [0, -4.89, 0], [0.09, 0, -2.52]]}, {"site": "O2", "mean": -3.08, "tensor": [[-1.49, 0, -0.14], [0, -4.57, 0], [-0.07, 0, -3.18]]}, {"site": "O3", "mean": -2.98, "tensor": [[-4.4, 0, 0.44], [0, -1.08, 0], [0.59, 0, -3.45]]}, {"site": "O4", "mean": -2.79, "tensor": [[-4.59, 0, -0.67], [0, -0.85, 0], [-0.83, 0, -2.91]]}, {"site": "O5", "mean": -3.01, "tensor": [[-4.79, 0, 0.67], [0, -0.95, 0], [1.2, 0, -3.3]]}, {"site": "O6", "mean": -3.14, "tensor": [[-4.85, 0, -0.65], [0, -1.1, 0], [-1.29, 0, -3.48]]}, {"site": "N1", "mean": -3.9, "tensor": [[-1.71, 0, -0.4], [0, -5.62, 0], [-0.49, 0, -4.39]]}, {"site": "N2", "mean": -3.95, "tensor": [[-2.48, 0, -0.18], [0, -5.47, 0], [0.17, 0, -3.9]]}, {"site": "N3", "mean": -3.99, "tensor": [[-2.3, 0, 0.33], [0, -6.02, 0], [0.2, 0, -3.63]]}, {"site": "N4", "mean": -3.97, "tensor": [[-2.36, 0, 0.16], [0, -6.28, 0], [-0.09, 0, -3.27]]}], "infrared_active_frequencies_cm-1": [139, 140, 147, 162, 167, 176, 195, 199, 205, 238, 242, 244, 261, 269, 277, 282, 294, 296, 326, 347, 356, 376, 402, 408, 425, 429, 449, 466, 491, 500, 503, 510, 528, 541, 550, 585, 596, 609, 620, 666, 667, 687, 735, 762, 769], "permittivity_that_each_adds": [2.15, 0.03, 0.07, 0.26, 0.01, 2.99, 0.0, 0.01, 0.05, 0.05, 2.25, 0.1, 0.03, 0.26, 4.9, 1.38, 0.63, 2.24, 0.7, 0.32, 0.11, 0.23, 0.1, 8.16, 1.59, 0.15, 0.29, 0.13, 0.19, 0.13, 0.18, 0.75, 0.22, 0.17, 0.21, 0.03, 0.01, 0.08, 0.02, 0.04, 0.0, 0.09, 0.02, 0.0, 0.13], "other_optical_frequencies_cm-1": [], "highest_polar_longitudinal_frequency_cm-1": 864}, "structure": {"cell": {"a": 9.694, "b": 3.821, "c": 9.836, "beta": 90.53}, "sites": [["Ti", "2a", 0, 0, 0], ["Ti", "2a", 0.0014, 0, 0.3748], ["Ti", "2a", 0.0543, 0, 0.6832], ["Ti", "2a", 0.6549, 0, 0.1916], ["Ti", "2a", 0.7138, 0, 0.4907], ["Ti", "2a", 0.7195, 0, 0.8739], ["O", "2a", 0.5389, 0, 0.0047], ["O", "2a", 0.6077, 0, 0.6855], ["O", "2a", 0.807, 0, 0.0492], ["O", "2a", 0.8089, 0, 0.3159], ["O", "2a", 0.8961, 0, 0.8117], ["O", "2a", 0.9017, 0, 0.5518], ["N", "2a", 0.0918, 0, 0.1791], ["N", "2a", 0.1591, 0, 0.8622], ["N", "2a", 0.1647, 0, 0.5137], ["N", "2a", 0.5487, 0, 0.3611]], "relaxed_in": "r²SCAN", "starting_structure": "a calculated one from the Alexandria database"}, "ground_state": {"method": "r²SCAN", "program": "dft", "energy_above_hull_meV_per_atom": 10, "magnetic_order": "none"}, "notes_on_the_results": {"notes": ["The k-mesh may be coarse for the vibrations. It wasn't refined further, since a small error in their forces would change the static permittivity by under 4%.", "Of the 31.5 that the ions add to the mean permittivity, 8.16 comes from the vibration at 408 cm⁻¹ (kinetic energy 45% N, 37% O and 18% Ti), 4.90 from that at 277 cm⁻¹ (70% Ti and 21% O) and 2.99 from that at 176 cm⁻¹ (93% Ti). The lowest vibration that adds 0.1 or more is at 139 cm⁻¹ (68% Ti, 19% O and 13% N), and adds 2.15. The polar vibrations' mean frequency, weighted by what each adds and taken over inverse squares, is 261 cm⁻¹.", "The lowest optical vibration's kinetic energy is 68% Ti, 19% O and 13% N, and the highest one's 71% O and 22% N."], "on_the_method": {"known_error": "In our tests against measurements, in r²SCAN, electronic permittivities over 5, in transition metals' compounds, were typically 16% too high (12 crystals), and static ones from 20 to 40 were 16% off (20, mostly measured at room temperature)."}}, "run_times": {"this_property": ["r²SCAN DFPT Γ-point phonons, permittivity and Born charges with their ground state (16 atoms, 80 k-points, further k-points of its own for the field's response): 59 s on 16 vCPUs (AMD EPYC)."]}}